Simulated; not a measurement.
{"material": "amorphous Si₅₂Li₂₃B₁₆La₉ oxide", "nominal_atomic_percent": {"B": 6.32, "La": 3.56, "Li": 9.09, "O": 60.47, "Si": 20.55}, "how_its_cells_were_made": "The learned potential PET-MAD-S 1.6 cooled 6 melts of about 99 atoms (starting temperature 3900 to 4300 K) at 110 to 120 K/ps, with its pressure corrected to DFT's, to 45% of their starting temperature, and then to 300 K in a few ps. VASP, in r²SCAN+rVV10 without spin, then relaxed each glass's atoms and volume at 0 K. Springs kept the hot anions from pairing. So fast a quench leaves more disorder than a real glass has, and the composition may really crystallise or unmix.", "cell": "Number 4 of 6. One cell's values scatter about the glass's.", "atoms_in_the_cell": {"B": 6, "La": 4, "Li": 10, "O": 62, "Si": 21}, "structure": {"method": "A learned potential's quench, last relaxed in r²SCAN+rVV10 by our DFT code.", "cubic_cell_side_angstrom": 11.183, "positions_angstrom": {"B": [[10.35, 10.1, 0.99], [5.86, 8.92, 6.19], [7.47, 2.4, 7.29], [5.73, 3.98, 10.24], [2.33, 9.46, 7.51], [1.9, 1.94, 1.21]], "La": [[6.54, 5.59, 7.49], [4.93, 1.66, 1.5], [9.18, 2.54, 2.8], [8.17, 1.21, 10.33]], "Li": [[1.73, 1.17, 3.72], [5.96, 9.86, 9.8], [5.74, 0.28, 6.35], [9.14, 9.73, 4.05], [10.1, 2.73, 8.04], [0.29, 0.2, 10.01], [8.37, 4.61, 11.08], [5.86, 6.71, 4.48], [6.64, 3.04, 5.1], [4.86, 2.82, 7.7]], "O": [[7.77, 10.47, 9.13], [2.92, 6.76, 3.0], [2.64, 2.93, 0.5], [5.82, 7.61, 6.1], [4.99, 11.02, 2.82], [10.24, 1.4, 6.49], [1.91, 7.87, 10.69], [1.94, 6.33, 8.53], [4.26, 6.93, 9.54], [3.15, 9.47, 8.62], [10.33, 5.31, 4.42], [6.32, 9.62, 7.31], [7.23, 9.74, 3.25], [2.76, 5.4, 10.86], [5.19, 4.08, 9.03], [9.47, 9.99, 2.1], [1.7, 1.61, 6.14], [8.28, 2.44, 8.35], [2.85, 9.03, 1.66], [0.16, 3.73, 6.31], [0.46, 4.13, 10.76], [5.94, 5.55, 2.61], [9.41, 2.88, 0.33], [4.28, 1.3, 6.77], [9.02, 0.42, 4.34], [3.73, 4.23, 3.02], [1.46, 4.83, 1.92], [9.06, 7.97, 10.57], [1.99, 10.51, 10.72], [10.06, 10.89, 11.16], [6.43, 7.82, 10.4], [4.59, 11.08, 10.31], [4.53, 7.18, 0.92], [1.28, 8.6, 7.39], [7.34, 9.69, 0.6], [8.34, 5.74, 9.32], [0.48, 6.36, 6.39], [7.54, 1.27, 6.39], [0.14, 2.16, 4.1], [8.4, 4.69, 1.83], [8.3, 8.06, 8.03], [5.52, 9.87, 5.21], [2.55, 1.21, 2.09], [8.35, 3.67, 4.57], [8.51, 5.59, 6.42], [0.3, 9.31, 1.13], [5.9, 2.9, 3.25], [0.54, 1.89, 0.94], [1.74, 4.98, 4.56], [2.5, 0.78, 8.65], [7.63, 0.84, 1.66], [8.87, 10.23, 6.63], [10.78, 1.88, 9.56], [6.53, 3.28, 6.94], [10.66, 7.15, 8.71], [5.94, 5.24, 10.94], [7.98, 6.31, 3.93], [6.19, 2.85, 10.89], [5.47, 4.89, 5.05], [4.96, 8.35, 3.2], [7.62, 7.23, 1.51], [2.5, 10.42, 6.54]], "Si": [[8.75, 5.21, 4.9], [5.28, 4.36, 3.55], [10.89, 2.69, 10.91], [1.76, 9.17, 0.47], [7.9, 10.47, 1.93], [2.81, 0.79, 7.01], [0.25, 2.2, 5.68], [5.3, 6.7, 10.78], [5.61, 9.8, 3.58], [0.38, 5.09, 5.42], [2.45, 5.21, 3.14], [7.89, 9.61, 7.81], [7.69, 8.15, 0.2], [7.54, 5.87, 2.41], [2.69, 6.69, 9.89], [3.81, 7.83, 2.19], [0.76, 7.12, 7.76], [1.82, 4.35, 0.41], [8.94, 0.54, 5.92], [9.1, 7.13, 9.14], [3.2, 10.81, 9.61]]}}, "density": {"method": "The volume that VASP's r²SCAN+rVV10 gave after the learned potential's quench.", "known_error": "It was 4% from the measured density (root mean square) in 45 oxide glasses and dense films.", "g_per_cm3": 2.7}, "thermal_conductivity": {"method": "Calculated by the harmonic theory of Allen and Feldman, in r²SCAN+rVV10 without spin, by our plane-wave PAW DFT code. That relaxed the cell's atoms again at its volume, to 0.003 eV/Å, and found its force constants by perturbation theory, at 500 eV and Γ. They were interpolated to 4×4×4 wavevectors, with the long-ranged forces of the Born charges. A mode's diffusivity sums its couplings to the others by the heat flux, and we gave that sum's delta function a Gaussian's standard deviation of 1.4 meV, which is four spacings of the lower half of the modes. The modes have Bose–Einstein statistics, and the structure is frozen at every temperature. Anharmonicity, the long free paths of sound waves, any electrons' heat and a film's interfaces are left out.", "known_error": "It usually reads low, and it failed its check on films. For about 55 bulk oxide glasses at room temperature, it gave a median 0.8 of the measured value, and 0.65 to 1.1 for eight in ten. About a quarter of those were measured as diffusivities, which we multiplied by our own heat capacities. For 19 oxide and nitride films the median was 0.8 too, but that range was 0.5 to 1.6, and it predicted the changes between one laboratory's films no better than assuming none. In–Zn and In–Ga–Zn oxides read 0.45 to 0.75, and no oxide of Hf or Zr could be checked. Other temperatures are nearly unchecked, and the cold values can be much lower still, as Si₃N₄'s was at 100 K.", "cautions": ["Some of these results are doubtful; see the notes after them."], "at_300_k_w_per_m_k": 0.703, "along_x_y_and_z_at_300_k_w_per_m_k": [0.77, 0.656, 0.682], "by_temperature_w_per_m_k": {"100 K": 0.359, "150 K": 0.493, "200 K": 0.586, "250 K": 0.653, "300 K": 0.703, "400 K": 0.772, "500 K": 0.815, "600 K": 0.844}, "notes_on_the_results": {"cautions": ["In this cell, some interpolated modes away from Γ are imaginary, and are left out."]}}, "dielectric_response": {"method": "Perturbation theory in r²SCAN+rVV10 by our DFT code, on a shifted 2×2×2 mesh, with the ions' part from the harmonic modes at Γ. One soft mode can dominate that part in a cell.", "known_error": "These weren't themselves checked against measurements. In 356 oxide cells both constants were a median 2% above those of a method in VASP, whose static constant erred by about 25% against measured oxides. That one was 1.6 to 1.8 times too high for five of nine films with much La or Zr, and only 0.4 to 0.6 of the four highest measured constants, those of Nb₂O₅, SrTa₂O₆, LaLuO₃ and a bismuth borate.", "electronic_dielectric_constant": 2.42, "static_dielectric_constant": 6.44, "mean_born_charges_e": {"B": 2.11, "La": 3.82, "Li": 1.04, "O": -1.69, "Si": 3.17}}, "run_times": ["r²SCAN+rVV10 relaxation, perturbation theory with a field and Allen–Feldman sums in our DFT code (103 atoms): 426 s on 16 vCPUs (AMD EPYC)."]}